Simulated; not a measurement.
{"formula": "HfTi2Ta", "space_group": "P4/mmm", "property": "plasma frequency and Fermi velocity", "method": {"name": "r²SCAN", "program": "The DFT code and BoltzTraP2 26.3.1", "known_error": "In our tests on 28 metals, its plasma frequencies missed the measured ones by 13% in the median and were mostly too high, most of all in the magnets Fe and FeSn, at 1.7 and 2.6 times the measured."}, "notes": ["BoltzTraP2 interpolated the bands from 144 irreducible k-points. The sums over the Fermi surface are at 300 K, without spin–orbit coupling. The plasma frequency is Drude's, unscreened. All electrons are taken to have one mean free path λ, which isn't calculated. Correlations that make electrons heavier are left out.", "These are the figures of the magnetic order that is given, and can change much with that order.", "The remaining notes are on the crystal's structure and ground state.", "r²SCAN can give a metal moments that are too large, or that the real one lacks, and can choose the wrong order."], "structure": {"cell": {"a": 3.368, "c": 6.691}, "sites": [["Hf", "1a", 0, 0, 0], ["Ti", "2h", 0.5, 0.5, 0.2746], ["Ta", "1b", 0, 0, 0.5]], "relaxed_in": "r²SCAN", "starting_structure": "a calculated one from the Alexandria database"}, "values": {"plasma_frequency_eV": 3.51, "rms_fermi_velocity_1e5_m_per_s": 3.07, "resistivity_times_mean_free_path_1e-16_ohm_m2": 13.4, "lowest_plasma_frequency_eV": 3.06, "highest_plasma_frequency_eV": 3.72, "resistivity_times_mean_free_path_along_best_axis_1e-16_ohm_m2": 11.6, "resistivity_times_mean_free_path_along_worst_axis_1e-16_ohm_m2": 19.3}, "ground_state": {"method": "r²SCAN", "program": "dft", "energy_above_hull_meV_per_atom": 69, "magnetic_order": "antiferromagnetic"}, "notes_on_the_results": {"notes": ["The plasma frequency is 3.72 eV in the ab plane and 3.06 along c, with a root mean square of 3.51. On their own k-mesh, these sums have 0.95 states per eV and atom at the Fermi level.", "The resistivity times λ is 11.6 × 10⁻¹⁶ Ω m² in the ab plane and 19.3 along c, with a harmonic mean of 13.4."]}, "run_times": {"this_property": ["r²SCAN single point with band energies, 3 runs (8 atoms, 576 k-points, spin-polarised): from 16 s (bands at 60 k-points) to 57 s (bands at 320 k-points) on 16 vCPUs (Intel Xeon), summing to 93 s.", "BoltzTraP2, band interpolation and Boltzmann transport, 2 runs (8 atoms): 5 s (20 bands, 60 irreducible k-points) and 5 s (22 bands, 144 irreducible k-points) on 4 vCPUs (Intel Xeon).", "Together these used 25 vCPU-minutes."]}}